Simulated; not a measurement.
{"formula": "In2Bi", "space_group": "P6_3/mmc", "property": "surface energy and work function", "of": {"face": "(1 0 -1 0)", "terminations": ["2 In, with InBi at 1.59 Å beneath it as cut", "InBi, with InBi at 1.59 Å beneath it as cut"]}, "method": {"name": "r²SCAN+rVV10 on a slab", "program": "dft", "known_error": "In our r²SCAN tests, work functions were 0.2 eV too low on average and up to 0.7 (37 faces of 16 crystals), and five elements' mean surface energies within 21% of measurement; compounds' are untested."}, "notes": ["The surface stress is rough: in our test on one face of a metal, it went from 0.8 to 1.9 N/m with the mesh and the thickness.", "The cut breaks 22.4 In–Bi (3.17 to 3.56 Å) and 16.8 In–In (3.56 Å) bonds per nm², for the two new faces together.", "The slab's two sides differ, so its energy and stress are their means, and any pair of numbers is in the order of the terminations.", "The slab is bare and stoichiometric. A learned potential (PET-OMat) chose its cut and starting positions, from which r²SCAN+rVV10 relaxed it, with its middle held. A reconstruction may have been missed, and no other thickness was tried.", "The values leave out spin–orbit coupling."], "caution": "Some of these results are doubtful; see the notes after them.", "structure": {"cell": {"a": 5.494, "c": 6.492}, "sites": [["In", "2a", 0, 0, 0], ["In", "2c", "1/3", "2/3", 0.25], ["Bi", "2d", "1/3", "2/3", 0.75]], "relaxed_in": "r²SCAN+rVV10", "starting_structure": "a calculated one from the Materials Project", "slab": {"atoms": 18, "thickness_A": 14.3, "surface_cell": {"a": 5.49, "b": 6.49, "gamma": 90.0}}}, "values": {"mean_surface_energy_J_per_m2": 0.49, "work_function_eV": [3.92, 4.06], "mean_tensile_surface_stress_averaged_over_directions_N_per_m": 0.2, "outer_atoms_move_out_from_slab_middle_A": [{"In": -0.33}, {"In": -0.23, "Bi": -0.22}]}, "ground_state": {"method": "r²SCAN+rVV10", "program": "dft", "energy_above_hull_meV_per_atom": 48, "magnetic_order": "none"}, "notes_on_the_results": {"notes": ["Another cut of this face, which the learned potential puts about as low or lower, wasn't calculated to the end or failed a check.", "The remaining notes are on the crystal's structure and ground state.", "Only estimates put some other structures of this formula higher, so one may still be lower. They rest on stored DFT results in the DFT code's r²SCAN, shifted by a fit to the scale of the DFT code's r²SCAN+rVV10. Only the shift depends on structures that a learned potential relaxed."]}, "run_times": {"this_property": ["The learned potential PET-OMat, first guess at the structure, which DFT may not use (6 atoms): 8 s on 4 vCPUs (AMD EPYC).", "The learned potential PET-OMat, screening and relaxations of candidate slabs, 3 runs (at most 112 atoms): from 36 s (1 face) to 2.5 min (13 faces) on 16 vCPUs, summing to 3.8 min.", "r²SCAN+rVV10 relaxation in a fixed cell, 2 runs (cell with vacuum): 2.4 min (30 atoms, 24 k-points, 5 steps) and 3.9 min (18 atoms, 42 k-points, 6 steps) on 4 vCPUs (Intel Xeon).", "r²SCAN+rVV10 relaxation in a fixed cell (36 atoms, 24 k-points, cell with vacuum, 9 steps): 1.7 min on 16 vCPUs (AMD EPYC).", "r²SCAN+rVV10 single point, 2 runs (cell with vacuum): 43 s (30 atoms, 54 k-points) and 46 s (36 atoms, 45 k-points) on 16 vCPUs (AMD EPYC).", "r²SCAN+rVV10 single point, 5 runs: from 18 s (6 atoms, 1,296 k-points) to 90 s (12 atoms, 630 k-points) on 4 vCPUs, summing to 4.1 min.", "r²SCAN+rVV10 relaxation in a fixed cell, 2 runs (cell with vacuum): 12 s (12 atoms, 49 k-points, 4 steps) and 46 s (24 atoms, 28 k-points, 5 steps) on 16 vCPUs (AMD EPYC).", "r²SCAN+rVV10 single point, 2 runs (cell with vacuum): 12 s (12 atoms, 100 k-points) and 47 s (24 atoms, 60 k-points) on 16 vCPUs (AMD EPYC).", "r²SCAN+rVV10 single point (6 atoms, 10×10×10 k-mesh): 16 s on 4 vCPUs (AMD EPYC).", "Together these used 3.1 vCPU-hours.", "These runs were for 5 cuts of its faces together."]}}